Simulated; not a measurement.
{"step": "SiCH3* + H* → CH4* + Si*", "face": "Ir(111)", "about": "Part of a network of reactions for the thermal atomic layer deposition of Ir on itself. The slab was cut from the crystal at rev-vdW-DF2's lattice (a = 3.859 Å), and is 11.1 Å thick, with its lowest 67% of atoms held. In rev-vdW-DF2's tests of this slab with Cl, CO and an adatom, a finer k-mesh than the energies' moved an energy of adsorption by up to 0.02 eV (1.0%), a wider cell (where the site was the same) by 0.05 eV (2.3%), and more held layers by 0.06 eV (2.9%), where the percentages are of those energies' mean size.", "method": "Plane-wave PAW DFT in our DFT code. rev-vdW-DF2 made the structures and vibrations, from starts that learned potentials proposed, and r²SCAN+rVV10, optB88-vdW and RPBE are single points on those structures. optB88-vdW is close kin to rev-vdW-DF2, so their agreement shows little, and RPBE has no dispersion, so it binds large fragments too weakly. A star marks what is adsorbed. Each fragment is alone in its cell on a clean face, where a film that grows is crowded and rough. Energies are electronic, with no zero-point energy unless they say so. The slab is Ir96, with its lowest 64 atoms held, in a cell of 1.03 nm² by 27.5 Å, with a dipole correction. Its k-mesh is 2×2 shifted for structures and 3×3 shifted for energies, which are extrapolated from a Gaussian smearing of 0.2 eV. Each energy had a search for lower electronic states. rev-vdW-DF2's also tested for a magnet, and the other methods have spin only where it found one. Wavenumbers are with the slab held still, so by the reduced mass the stretch of a bond to one of its atoms is too low, by up to about half where that atom is much the lighter. Reactants and products are each at their lowest found, and apart, from runs that aren't among those timed here. Atoms count as bonded within 1.22 times the sum of their covalent radii plus 0.1 Å, and hollows of different stacking aren't told apart.", "search": "The learned potential PET-MAD began 18 scans and 40 guesses with the bonds half made, and refined the lowest, which it also tried at 24 other places. Another learned potential climbed from 32 copies of the lowest tops. DFT tried 2 of the lowest paths, and a lower one may exist. Moves between sites and conformers are taken to be faster than the step. One calculator jumped between all these structures, which is the likely cause of any warning on its trajectory's energy.", "known_errors": ["Against 15 barriers of small molecules on Ru, Rh, Ir and NiAl, derived from measurements (three are those of functionals that match molecular beams, one of them RPBE), the mean absolute error was 0.41 eV (46% of the mean size) in rev-vdW-DF2, 0.50 (55%) in r²SCAN+rVV10, 0.35 (39%) in optB88-vdW and 0.16 (18%) in RPBE. On average rev-vdW-DF2 put the 7 from the gas 0.56 eV (77%) too low, the 5 splittings on the surface 0.29 eV (31%) too low and the 3 recombinations 0.28 eV (22%) too high. In rev-vdW-DF2, 29 differences between them of over 0.2 eV (0.87 on average) were 58% off, and 86% had the right sign. So rev-vdW-DF2 missed our pass mark (0.2 eV and 25%, with differences under 50% off and 85% right in sign). RPBE met it. Trends between faces are barely tested. No measured case had a halogen, a precursor or a large ligand, or was on Mo or a silicide.", "A random 162 steps were searched again on PET-MAD alone, about three times as hard and from another seed. In rev-vdW-DF2 its top was over 0.1 eV lower (about 14% of a typical barrier) in 24, and that much higher in 11. Only 10 of the lower ones were converged saddles that lead to the products, and those were at most 0.5 eV lower.", "As a test of the program alone, VASP made r²SCAN+rVV10 single points on the same structures for 1099 steps of smaller fragments without spin. Its barriers differed from our DFT code's by a mean 0.004 eV (0.6% of their mean size), and by at most 0.03."], "outcome": "The top is a saddle that was converged on DFT's forces, with a negative curvature along its mode. DFT relaxations from its two sides gave the structures before and after it. Those could stop at 0.05 eV/Å, so either may be a shelf and no true minimum.", "top_above_the_reactants_eV": {"rev-vdW-DF2": 2.16, "r²SCAN+rVV10": 2.33, "optB88-vdW": 2.21, "RPBE": 2.2, "range": "0.17 eV, 8% of their mean size (0.17 eV without RPBE)"}, "reaction_energy_eV": {"rev-vdW-DF2": 0.88, "r²SCAN+rVV10": 1.09, "optB88-vdW": 0.81, "RPBE": 0.8, "range": "0.29 eV, 32% of their mean size (0.28 eV without RPBE)", "signs": "agree"}, "rates": {"about": "By transition-state theory, at kT/h over the highest in free energy of the top and the two sides, with no tunnelling, diffusion or count of equivalent paths. Where two fragments meet, a constant is per site, and is to be multiplied by both coverages. The adsorbate's atoms vibrate harmonically on a rigid slab, with imaginary modes and those under 50 cm⁻¹ raised to that, which understates the entropy of what is loosely bound.", "°C": [200, 300, 400], "forward": {"rev-vdW-DF2_zero_point_change_to_the_top_eV": -0.06, "rev-vdW-DF2_prefactor_over_the_top_at_300_°C_per_s": "6.9e+12", "log10_rate_constant_per_s": {"rev-vdW-DF2": [-9.6, -5.7, -2.9], "r²SCAN+rVV10": [-11.4, -7.1, -4.1], "optB88-vdW": [-10.2, -6.1, -3.3], "RPBE": [-10.0, -6.0, -3.2], "range": [1.8, 1.4, 1.2], "range_without_RPBE": [1.8, 1.4, 1.2]}}, "backward": {"rev-vdW-DF2_zero_point_change_to_the_top_eV": -0.11, "rev-vdW-DF2_prefactor_over_the_top_at_300_°C_per_s": "3.5e+10", "log10_rate_constant_per_s": {"rev-vdW-DF2": [-1.9, 0.3, 1.8], "r²SCAN+rVV10": [-1.4, 0.7, 2.1], "optB88-vdW": [-3.1, -0.8, 0.9], "RPBE": [-3.1, -0.8, 0.9], "range": [1.7, 1.5, 1.2], "range_without_RPBE": [1.7, 1.5, 1.2]}}}, "in_rev-vdW-DF2": {"apart": {"SiCH3*": "Si to 3 Ir", "H*": "H to 1 Ir", "CH4*": "no bond to the slab", "Si*": "Si to 3 Ir"}, "along_the_path": {"before": {"eV_against_the_top_on_the_structures_mesh": -2.13, "parting_C1–Si5_Å": 1.86, "forming_C1–H6_Å": 3.02, "bonded": "Si to 3 Ir; H to 1 Ir"}, "top": {"eV_against_the_top_on_the_structures_mesh": 0.0, "parting_C1–Si5_Å": 2.2, "forming_C1–H6_Å": 1.35, "bonded": "Si to 3 Ir"}, "after": {"eV_against_the_top_on_the_structures_mesh": -1.29, "parting_C1–Si5_Å": 4.41, "forming_C1–H6_Å": 1.1, "bonded": "Si to 3 Ir"}}, "at_the_top": {"bonds_to_the_slab_Å": {"Si5–Ir(s)": [2.31, 2.31, 2.42]}, "own_bonds_Å": {"C1–H2": 1.1, "C1–H3": 1.11, "C1–H4": 1.1, "C1–Si5": 2.2, "C1–H6": 1.35, "Si5–H6": 1.76}, "bader_charge_e": 1.18, "bader_charges_e": {"C1": -0.39, "H2": 0.07, "H3": 0.09, "H4": 0.07, "Si5": 1.32, "H6": 0.03}, "work_function_eV": {"clean": 5.75, "with_it": 4.7}, "d_band_centre_of_the_bonded_atoms_when_clean_eV": -2.13, "largest_move_of_a_slab_atom_Å": 0.12, "wavenumbers_cm-1": "1203i 77 116 137 180 276 308 452 500 830 1031 1124 1321 1381 1541 2907 3001 3075", "structure_Å": "C1 0.00 0.00 3.42; H2 0.22 0.99 3.85; H3 0.90 -0.63 3.54; H4 -0.83 -0.51 3.93; Si5 -1.22 0.69 1.73; H6 0.26 -0.18 2.11; Ir(s) -2.56 -0.20 0.08; Ir(s) 0.31 -0.19 0.08; Ir(s) -1.11 2.30 0.08"}}, "run_times": ["a search for a fragment's poses with the learned potential PET-MAD (101 atoms): 212 s on 16 vCPUs (AMD EPYC).", "a search for a step's saddles with the learned potential PET-MAD (102 atoms): 2,731 s on 16 vCPUs (AMD EPYC).", "rev-vdW-DF2 search for a saddle and its ends in our DFT code, with the learned potential PET-MAD choosing the steps (102 atoms): 1,532 s on 16 vCPUs (Intel Xeon).", "rev-vdW-DF2 relaxation of a slab in our DFT code (96 atoms): 58 s on 16 vCPUs (AMD EPYC).", "rev-vdW-DF2 single point on a slab in our DFT code, with a search for lower electronic states, 3 runs (96 to 102 atoms): 30 to 530 s each on 16 vCPUs (AMD EPYC).", "r²SCAN+rVV10 single point on a slab in our DFT code, with a search for lower electronic states, 2 runs (96 to 102 atoms): 206 to 282 s each on 16 vCPUs (AMD EPYC).", "optB88-vdW single point on a slab in our DFT code, with a search for lower electronic states, 2 runs (96 to 102 atoms): 52 to 73 s each on 16 vCPUs (AMD EPYC).", "RPBE single point on a slab in our DFT code, with a search for lower electronic states, 2 runs (96 to 102 atoms): 39 to 61 s each on 16 vCPUs (AMD EPYC).", "searches for saddles and their ends with a learned potential, and not DFT (102 atoms): 26 s on one shared H100.", "rev-vdW-DF2 force constants of an adsorbate by finite differences in our DFT code (102 atoms): 785 s on 16 vCPUs (AMD EPYC)."]}